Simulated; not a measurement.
{"formula": "K3Ta2AsSe11", "space_group": "Cc", "property": "refractive index and optical absorption", "method": {"name": "r²SCAN+rVV10 by independent particles, moved to HSE06's gap, without excitons, local fields, phonons or spin–orbit coupling", "program": "dft", "known_error": "In our tests on 54 crystals with direct gaps over 1.2 eV, it missed the refractive index measured below the gap by 3% on average, while Abbe numbers were about a quarter too high, and absorption near the edge was often only half the measured."}, "notes": ["The onsets share the error of HSE06's gap. In our tests on 150 semiconductors to which it gave 1 to 4 eV, HSE06 missed the measured gap by 0.3 eV on average, and was up to about 1 eV too narrow in ionic ones.", "Coordinates of k are in the reciprocal axes of the conventional cell.", "The remaining notes are on the crystal's structure and ground state.", "The gap in r²SCAN+rVV10 is typically 20 to 30% too narrow, by our tests."], "caution": "Some of these results are doubtful; see the notes after them.", "values": {"refractive_index_at_long_wavelengths": 2.72, "electronic_permittivity": 7.42, "refractive_index_at_589_nm": 3.33, "refractive_index_at_589_nm_by_polarisation": {"along b": 2.94, "at 50° from c": 3.13, "at 39° from a": 3.93}, "birefringence_at_long_wavelengths": 0.392, "birefringence_at_589_nm": 0.99, "abbe_number": null, "onset_of_direct_absorption_at_1_per_μm_eV": 2.02, "onset_above_band_gap_eV": 0.05, "onset_of_direct_absorption_at_10_per_μm_eV": 2.45, "direct_absorption_at_589_nm_per_μm": 7.7, "efficiency_of_an_ideal_solar_cell_0.5_μm_thick_by_direct_absorption_percent": 21.4}, "structure": {"cell": {"a": 14.902, "b": 12.882, "c": 9.946, "beta": 100.61}, "sites": [["K", "4a", 0, 0.0674, 0], ["K", "4a", 0.1174, 0.417, 0.7547], ["K", "4a", 0.2431, 0.0751, 0.6626], ["Ta", "4a", 0.1988, 0.2286, 0.2728], ["Ta", "4a", 0.3832, 0.2921, 0.0878], ["As", "4a", 0.4604, 0.1495, 0.8173], ["Se", "4a", 0.0372, 0.1703, 0.6742], ["Se", "4a", 0.087, 0.3117, 0.0724], ["Se", "4a", 0.1174, 0.3497, 0.4268], ["Se", "4a", 0.1271, 0.076, 0.3299], ["Se", "4a", 0.2031, 0.2019, 0.0127], ["Se", "4a", 0.2986, 0.4656, 0.0264], ["Se", "4a", 0.3078, 0.4062, 0.2521], ["Se", "4a", 0.332, 0.248, 0.4838], ["Se", "4a", 0.3683, 0.1554, 0.2945], ["Se", "4a", 0.3915, 0.3159, 0.8284], ["Se", "4a", 0.395, 0.0922, 0.0123]], "relaxed_in": "r²SCAN+rVV10", "starting_structure": "a measured one from the Crystallography Open Database"}, "ground_state": {"method": "r²SCAN+rVV10", "program": "dft", "energy_above_hull_meV_per_atom": 0, "magnetic_order": "none"}, "notes_on_the_results": {"notes": ["Every transition is moved up by 0.52 eV, which makes the least direct gap 2.02 eV, as in HSE06. The band gap in HSE06 is 1.97 eV, and without phonons nothing is absorbed between the two.", "The transition across r²SCAN+rVV10's least direct gap, at a point near k = (0.73, 0.07, −0.58), is weak: its Kane energy 2|p|²/m is 0.28 eV, as a mean over polarisations. That is summed over the 2 transitions within about 0.03 eV of the lowest. The first transition at that point whose mean Kane energy is 1 eV or more lies 1.27 eV higher.", "Some polarisation reaches 1 per μm at 2.02 eV, and at 2.13 eV all of them do, a spread of 0.11 eV. The first polarisation lies at 18° from c and the last along b, 90° apart.", "Up to 9 eV, the mean ε₂, smoothed by 0.1 eV, has a peak of 8.4 at 3.8 eV.", "Light of 589 nm lies above the direct gap, so the index there is the real part of a complex one, which we haven't tested and which can change fast with the wavelength. The mean index rises by 0.2283 from 656 to 486 nm, for an Abbe number of 10.1, which doesn't count, since the crystal absorbs at or near those wavelengths.", "The mean indices, the absorption, its onsets and the efficiency are from n and k averaged over the three principal polarisations, whose permittivities are the eigenvalues of the complex tensor. The electronic permittivity is the mean of those eigenvalues in the static limit, and so needn't be the mean index squared. At 589 nm the three polarisations have indices of 2.94, 3.16 and 3.91, and coefficients 4πk/λ of 0.78, 2.1 and 20 per μm. The principal polarisations aren't all linear here, so their indices differ from those of linear ones, which give the birefringence. The onsets that are given for single polarisations are for linear ones, which needn't be these. Where the polarisations differ much, a real film or powder can be far from their mean, depending on its grains' size and orientation.", "Sunlight (AM1.5G) offers 15.2 mA/cm² above the band gap of 1.97 eV, of which a film 500 nm thick on a mirror, with no reflection at its front, absorbs 13.9 by direct transitions. With only the radiative loss of a perfect absorber with that gap, a film's efficiency would be 21.4%.", "Spin–orbit coupling, which is left out, narrows the least direct gap by 0.05 eV, and may move the onsets by as much."]}, "run_times": {"this_property": ["HSE06 single point with band energies (34 atoms, 9 k-points, bands at 8 k-points): 2.4 min on 32 vCPUs (AMD EPYC).", "r²SCAN+rVV10 single point with independent-particle optics, 2 runs (34 atoms, 24 k-points): 92 s (1 k-point for the optics, 81 empty bands) and 72 min (187 empty bands, k·p interpolation between the k-points) on 16 vCPUs (Intel Xeon).", "Together these used 21 vCPU-hours."]}}